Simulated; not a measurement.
{"formula": "ZnAs", "space_group": "Pbca", "property": "the band gap in LAK, TASK, mTASK or HLE17, semilocal stand-ins for a hybrid", "method": {"name": "a meta-GGA made for gaps, starting from the crystal as relaxed in r²SCAN", "program": "VASP 6.6.1", "settings": {"functional": "TASK"}, "run_in": "TASK", "in_general": "Each meta-GGA is self-consistent on the ground state's structure and magnetic order, without spin–orbit coupling. Against measured gaps, our mean signed errors for s–p semiconductors and for insulators over 4.5 eV were: TASK +0.1 and −0.5 eV, mTASK +0.4 and +0.5, LAK −0.2 and −2.4, HLE17 −0.3 and −1.7, and r²SCAN −0.6 and −2.5. All were low for oxides with empty d shells, and TASK averaged −0.7 in oxides and fluorides. VASP gives the levels, and our own scripts find the band edges. Any check in GPAW calls Libxc through a wrapper of our own for LAK and HLE17, and makes some of its PAW files afresh."}, "values": {"band_gap_in_TASK_in_eV": 1.03, "excess_of_the_least_direct_gap_over_the_band_gap_in_TASK_in_eV": 0.41}, "structure": {"cell": {"a": 5.676, "b": 7.24, "c": 7.563}, "sites": [["Zn", "8c", 0.0361, 0.1149, 0.1333], ["As", "8c", 0.1367, 0.5738, 0.8991]], "relaxed_in": "r²SCAN", "starting_structure": "a measured one from the Crystallography Open Database"}, "notes_on_the_results": {"notes": ["Band gap in TASK, by VASP, on the structure that r²SCAN gave: 1.03 eV, indirect, from a point near k = (0.43, 0, 0) to a point near k = (0.28, 0.24, 0.12). At their nearest, the two edges' k-points lie 0.29 Å⁻¹ apart. The least direct gap is 1.43 eV, at a point near k = (0.33, 0.17, 0.07). Here k is in the reciprocal axes of the conventional cell.", "Band gap in r²SCAN itself, by our DFT code in the ground state: 0.62 eV, indirect, from a point near k = (0.45, 0, 0) to a point near k = (0.28, 0.24, 0.12)."]}, "run_times": {"this_calculation": ["VASP, TASK ground state and band-edge search (16 atoms, 72 k-points): 9.4 min on 16 vCPUs (AMD EPYC)."]}}